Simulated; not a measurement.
{"formula": "AlAsS4", "space_group": "P-42c", "property": "electric field gradients and quadrupole couplings", "method": {"name": "r²SCAN+rVV10", "program": "dft", "known_error": "In our tests on 74 crystals, 83 quadrupole couplings of various elements lay typically 10% from the measured ones, and within 25% four times in five, though small ones can be far off."}, "notes": ["The gradients are for atoms at rest. Vzz is the tensor's principal value of largest size. A coupling is the size of eQVzz/h, for the isotope's tabulated quadrupole moment Q (Stone, IAEA, INDC(NDS)-0833, 2021).", "The remaining notes are on the crystal's structure and ground state.", "The gap in r²SCAN+rVV10 is typically 20 to 30% too narrow, by our tests."], "values": {"sites": {"Al": {"Vzz_1e21_V_per_m2": -1.24, "asymmetry": 0.19, "isotope": "27Al", "quadrupole_coupling_size_MHz": 4.41, "highest_NQR_line_MHz": 1.31}, "As": {"Vzz_1e21_V_per_m2": -0.58, "asymmetry": 0.63, "Vzz_axis": "at right angles to c", "isotope": "75As", "quadrupole_coupling_size_MHz": 4.35, "highest_NQR_line_MHz": 2.31}, "S": {"Vzz_1e21_V_per_m2": 20.6, "asymmetry": 0.43, "isotope": "33S", "quadrupole_coupling_size_MHz": 34.5, "highest_NQR_line_MHz": 17.8}}}, "structure": {"cell": {"a": 5.874, "c": 8.735}, "sites": [["Al", "2a", 0, 0, 0.25], ["As", "2b", 0.5, 0, 0.25], ["S", "8n", 0.205, 0.2611, 0.6166]], "relaxed_in": "r²SCAN+rVV10", "starting_structure": "a guess, made by putting other elements into another crystal's structure, and relaxing or resizing it with learned potentials"}, "ground_state": {"method": "r²SCAN+rVV10", "program": "dft", "energy_above_hull_meV_per_atom": 87, "magnetic_order": "none"}, "notes_on_the_results": {"notes": ["By Löwdin's projections, As's p orbital along the axis of Vzz holds 0.92 electrons, and the two across it 0.90 each on average. These counts move charge from anions to cations, so they compare only between sites with like neighbours, and to about 0.03 electron. In our tests an imbalance of under 0.2 electron followed the gradient poorly."]}, "run_times": {"this_property": ["r²SCAN+rVV10 single point with electric field gradients (12 atoms, 150 k-points): 27 s on 4 vCPUs (Intel Xeon).", "r²SCAN+rVV10 single point (12 atoms, 150 k-points): 14 s on 4 vCPUs (AMD EPYC).", "Together these used 2.7 vCPU-minutes."]}}